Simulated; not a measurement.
{"formula": "Sc2SeS2", "space_group": "Immm", "property": "point defect", "of": {"defect": "S vacancy"}, "method": {"name": "r²SCAN supercell at one k-point, searched from several starting structures in PBEsol, corrected for its size, and set against HSE06's band edges", "program": "VASP 6.6.1, with our DFT code for the band edges and the permittivity, and pydefect 0.10.1 for the correction", "known_error": "Seven anion vacancies' levels were 0.6 eV from measured ones on average; formation energies were 0.5 eV off for Schottky and Frenkel pairs, nearly all in halides, and a like calculation of neutral oxygen vacancies was 0.8 eV off."}, "notes": ["Charges from +2 to 0 were calculated, in a supercell of 50 atoms whose images lie 10.9 Å apart. There, at one mean-value k-point, away from Γ, VASP relaxed five defect structures with PBEsol, and then, with r²SCAN, the best at each charge that the defect held. A relaxation stops, often at its first step in the second functional, once it is predicted to gain under 4 meV more in the first or 8 meV in the second, and that gain is counted. One that runs out of steps may have up to 50 meV left. The size correction (after Kumagai and Oba) uses a static permittivity of 15 to 22 by axis.", "The remaining notes are on the crystal's structure and ground state.", "The gap in r²SCAN is typically 20 to 30% too narrow, by our tests."], "caution": "Some of these results are doubtful; see the notes after them.", "structure": {"cell": {"a": 3.765, "b": 5.112, "c": 11.86}, "sites": [["Sc", "4i", 0, 0, 0.1631], ["Se", "2b", 0, 0.5, 0.5], ["S", "4j", 0.5, 0, 0.3098]], "relaxed_in": "r²SCAN", "starting_structure": "a calculated one, made by putting other elements into a structure from the Materials Project or the Crystallography Open Database and relaxing it with the learned potential PET-OMat"}, "values": {"host_band_gap_eV": 2.13, "stable_charges": [2, 1, 0], "further_charges_may_be_stable": true, "transition_levels": [{"charges": "+2/+1", "above_valence_band_eV": 1.55, "below_conduction_band_eV": 0.57}, {"charges": "+1/0", "above_valence_band_eV": 1.92, "below_conduction_band_eV": 0.21}], "formation_energy_with_fermi_level_at_valence_band_top_eV": {"+2": -1.12, "+1": 0.43, "0": 2.35}, "formation_energy_with_fermi_level_in_mid_gap_eV": 1.0, "growth_for_these_energies": {"favours_the_defect": "most", "chemical_potentials_from_elements_at_0_K_eV": {"S": -1.92}, "in_equilibrium_with": ["the phases into which the crystal would decompose, in its place", "solid Sc₂S₃ from the Materials Project", "solid Sc₃S₄ (structure by analogy)"]}, "opposite_growth": {"chemical_potentials_from_elements_at_0_K_eV": {"S": -0.38}, "in_equilibrium_with": ["the phases into which the crystal would decompose, in its place", "elemental Se", "solid Sc₂S₃ from the Materials Project", "solid Sc₂Se₃ from the Materials Project"], "adds_to_formation_energy_eV": 1.54}, "unpaired_electrons": {"+2": 0, "+1": 1, "0": 0}, "capture_of_a_carrier": {"charge_before": 1, "captures": "hole", "zero_phonon_line_eV": 1.55, "relaxation_energy_eV": 0.52, "mean_phonon_energy_meV": 30, "huang_rhys_factor": 17.4, "classical_barrier_to_nonradiative_capture_eV": 0.51, "emission_peak_if_radiative_eV": 1.03, "emission_width_at_300_K_eV": 0.41}}, "ground_state": {"method": "r²SCAN", "program": "our DFT code", "energy_above_hull_meV_per_atom": 13, "magnetic_order": "none"}, "notes_on_the_results": {"notes": ["Aligned by the mean electrostatic potential, HSE06's valence-band top lies 0.27 eV below r²SCAN's, and its conduction-band bottom 0.28 eV above r²SCAN's, whose gap is 1.59 eV with the supercell's settings. Unless it is said below, a deep level stays put while those edges move, so its depth changes by that edge's shift.", "At a charge of +2, its 4 nearest Sc (at first 2.57 Å away) move about 0.3 Å outwards. At a charge of +1, with one unpaired electron and 77% of the atoms' spin on four Sc, its 4 nearest Sc (at first 2.57 Å away) move about 0.15 Å outwards. At a charge of 0, its 4 nearest Sc (at first 2.57 Å away) move about 0.05 Å outwards.", "These energies put the crystal 13 meV per atom above its competing phases of other formulas, which is within the functional's error, so it is taken as level with them, which narrows the chemical potentials' range or fixes them.", "At a charge of +1 the defect can capture a hole from the valence-band top, which frees 1.55 eV. The atoms then move, by 2.3 amu^½ Å in mass-weighted distance, and give 0.52 eV to phonons, so the emission peaks at 1.03 eV. Of that relaxation, 0.18 eV is the correction for the cell's size, mostly for the ions' polarisation beyond it. The motion and its forces are only those within the cell. By the forces that set off that motion, the phonons' mean energy is 30 meV, and so the Huang–Rhys factor is 17. That makes the band 0.29 eV wide at half its height in the cold, and 0.41 eV at 300 K. The two states' parabolas cross 0.51 eV up, which is the classical barrier to capture without light. Any error in HSE06's gap passes into these energies. Stiff modes rule the phonons' mean energy, so the Huang–Rhys factor is a lower bound. In our tests in GaN, this method's emission peaks were 0.15 to 0.9 eV too low.", "No run was made at a negative charge, since the search stops where PBEsol shows no level of the defect's own for more electrons, so such a state isn't ruled out.", "With the Fermi level less than 0.56 eV above the valence-band top its energy is below zero, so it would form until it had pushed the Fermi level back."]}, "run_times": {"this_property": ["Our DFT code, r²SCAN single point (5 atoms, 72 k-points): 5 s on 4 vCPUs (AMD EPYC).", "Our DFT code, HSE06 single point with band energies (5 atoms, 72 k-points, bands at 3 k-points): 80 s on 16 vCPUs (AMD EPYC).", "Our DFT code, r²SCAN single point with band energies (5 atoms, 243 k-points, bands at 4 k-points): 9 s on 4 vCPUs (AMD EPYC).", "Our DFT code, r²SCAN DFPT Γ-point phonons, permittivity and Born charges with their ground state (5 atoms, 144 k-points, further k-points of its own for the field's response): 17 s on 16 vCPUs (AMD EPYC).", "pydefect, finite-size charge corrections, 7 runs: 2 to 3 s each on 4 vCPUs (AMD EPYC), summing to 16 s.", "Its runs, timed or not, include those on the perfect crystal, and any on an element, but not those behind its hull of competing phases."]}}